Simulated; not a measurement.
{"material": "TiCo₂Ga on 6H-SiC(000-1)", "family": "contacts to silicon carbide", "design": {"semiconductor": "6H-SiC", "face": "(000-1)", "contact": "TiCo2Ga"}, "method": "Our DFT code. The contact is strained by up to 7% to fit the semiconductor's face, in up to eight orientations. For each, the learned potential PET-MAD searches where the two crystals end and how their outer atoms lie. Cells are ranked by its interface energy plus its energy for straining 1 nm of the contact. The lowest four, of those within 0.4 J/m² of the lowest, are relaxed in r²SCAN with PAW at 480 eV. Each alternates semiconductor and contact, with no vacuum and two interfaces, which are searched separately. Unless the face is polar, its barrier is the mean of the two. The electrostatic potential in the semiconductor's middle places the bulk's HSE06 band edges against r²SCAN's Fermi level, and the result is the mean over the cells. A cell's k-mesh is shifted to leave out the zone's centre and its other high-symmetry points, so that r²SCAN's narrow gap holds the Fermi level back less. VASP supplied the edges' small steps from the k-mesh to the true extrema, and the valence edge's rise by spin–orbit coupling.", "check_against_measurements": {"summary": "This method failed its comparison with measurements on such contacts. Against 8 published barriers of cleanly laid or reacted contacts on bare 6H-SiC, it was 0.39 eV off (root mean square), and 0.18 eV too high on average. Seven more, on oxygen-covered 3C-SiC, were 0.71 eV too low. Over all 15, the difference between two contacts was 0.51 eV off, which is worse than the 0.41 eV of predicting none, and had the right sign in only 12 of 23 pairs that differ by 0.2 eV or more. Most compounds, and interface energies, are unchecked. The calculated gaps are 0.11 to 0.14 eV under the measured ones in Hara's thesis (Kyoto University). So these values are this method's, and aren't known to be a real contact's.", "properties": {}}, "no_result": "1 of its 1 cells gave no result, as their electrons didn't reach self-consistency, their distances or energies were impossible, or their runs were lost.", "run_times": ["structure search with the learned potential PET-MAD (185 atoms): 700 s on 16 vCPUs (Intel Xeon)."]}